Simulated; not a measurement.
{"property": "capture of carriers at a defect's level", "host": "wurtzite GaN", "formula": "GaN", "space_group": "P6_3mc", "defect": "Sr on a site of Ga", "symbol": "Sr_Ga", "level": "(+1/0)", "series": ["Capture at the levels of Sr_Ga in wurtzite GaN", "Capture at the (+1/0) level of Sr_Ga in wurtzite GaN, alone and with a neighbouring defect", "Capture at the (+1/0) level of defects on a site of Ga in wurtzite GaN", "Capture at the (+1/0) level of Sr on a cation's site, in several hosts"], "method": "Every value is calculated by DFT, and not measured, in our plane-wave PAW DFT code. Each is under its method's name: the screened hybrid HSE06; DD-r²SCAN, which is r²SCAN with a share of 1/ε∞ = 0.184 of unscreened exact exchange; the middle-range hybrid HISS; or plain r²SCAN, whose gap is too narrow. The cell has 156 sites, on r²SCAN's lattice, with one mean-value k-point and smooth cutoffs centred on 480 eV (HSE06 and HISS) and 510 eV (DD-r²SCAN and r²SCAN). Each charge's start came from a search of many sites, shapes and spins in r²SCAN and HSE06. HSE06 relaxed those starts. To find two states that a downhill path joins, one charge's structure is then given the other charge and relaxed. Each method relaxed both states at those spins, and followed each along the line through the minima, with closed shells kept unpolarised. Lower electronic states were searched for at both minima's structures, and not at the other points. The points take a looser SCF tolerance than the default, which moved a test's energy by under 0.2 meV. Where the carrier leaves its orbital on the defect, the difference of the two curves is extended as a straight line. Levels have Kumagai and Oba's correction (Phys. Rev. B 89, 195205), and count from that method's own band edges. The ions beyond the cell are added, as a second vibration that a point charge displaces, to the relaxation energies, Huang–Rhys factors, light, barriers and cross-sections. Cross-sections follow Alkauskas, Yan and Van de Walle (Phys. Rev. B 90, 075202), on each method's anharmonic curves. All take HSE06's electron–phonon coupling with the bands within 26 meV of the edge, uncorrected for the cell's charge, and a point charge's Sommerfeld factor at HSE06's harmonic mean mass. That analysis is by our own code. There is no spin–orbit coupling, dispersion term, vibrational entropy or narrowing of the gap by vibrations.", "lab_check": {"result": "This kind missed most of the marks that were set before it was compared with measurements. Only its levels passed. The figures are HSE06's, mostly for Si, Ge and GaN, and no gate oxide or silicon nitride was checked.", "levels": "Passed in HSE06 and DD-r²SCAN, and missed in the other two. 55 of 57 were found, and missed by 0.13 eV on average (10% of the gap), and by up to 0.67. DD-r²SCAN's missed by 0.13, HISS's by 0.18 and r²SCAN's by 0.28. Differences within a host missed by 0.14 eV, which is 90% of their mean size, though those over 0.2 eV had the right sign in 93% of pairs. The only three in oxides (Ga₂O₃ and ZnO) were all about 0.4 eV too shallow (34 to 71% of their depth). HSE06's gaps of GaN and AlN are 8% too narrow, and the other hybrids' 5 to 16% too wide. Oxides' gaps may be further off.", "relaxation_energies": "Missed. 20 were too large by 0.17 eV on average (53% of the measured mean), as an offset and not a factor, and the other hybrids' were larger still. In GaN about 0.07 eV of that comes from how the measured ones are defined. Changes within a host were good to 28%, and those over 0.1 eV had the right sign in 96% of pairs. Ten phonon energies were 37% too low, largely as they leave out the ions beyond the cell.", "light": "Missed. All 16 energies were too low, by 0.45 eV on average (17%; DD-r²SCAN's missed by 12% and HISS's by 11%) and by up to 1.3 in ZnO, though changes over 0.2 eV within a host all had the right sign. Ten widths in GaN were within 11% on average, but their order was unreliable.", "cross_sections": "Missed badly. 30 of 44 got a value. The 16 that release under three times their relaxation energy were off by a median factor of 10, and by up to 10⁵. The other 14 were off by a median factor of about 6,000, and by up to 10¹⁰ or more, nearly all too low, as were all 7 at attractive centres.", "barriers": "Missed. The cross-sections' own had a value for only 11, which missed by 0.02 eV on average, or as much as their size. Of the 16 classical barriers on the curves, 8 were under 0.1 eV, and the rest were 0.12 to 2.3 eV. So a high barrier or a small cross-section here doesn't show that the real capture is slow."}, "known_error": "A random sample, of 69 levels of 25 defects, was repeated in HSE06 in a cell about twice as large, at one k-point. In gaps over 2 eV the levels moved by 0.3% of the gap on average, the relaxation energies by 1.5% of their mean and the barriers by 5% of theirs. In narrower gaps those were 1.3%, 7% and 27%, the last mostly in a few cases. Cross-sections typically moved under twofold, but at worst by over 10⁵ (in Ge). By the later, fuller set of those repeats, about one in nine distances between the minima, and one in seven Huang–Rhys factors, moved by 10% or more. Searching 26 crossings in all coordinates changed their barriers by about 20% of their mean, and lowered 5 by over 0.1 eV. In a small cell, VASP's HSE06 repeated 172 sums of the two relaxation energies to 0.3% of their mean in the wider gaps, and to 0.5% in the narrower. In one more it ended in another electronic state, and was 55% higher. A barrier that rests on an extended curve is rough. Searching 47 defects again, with three times the random moves, found a state that was over 0.1 eV lower at 5 of their 154 stable charges (3%), all in oxides.", "definitions": "Q is the mass-weighted distance along the straight line from the higher charge's minimum (x = 0) to the lower's (x = 1). A charge's relaxation energy is its energy at the other's structure above its own minimum. Its phonon energy is from the cell's curvature along Q about that minimum, and its Huang–Rhys factor counts the phonons in its relaxation. A barrier on the curves is the least classical energy at which the two states meet, with the carrier at its band's edge. Tunnelling or a crossing off the line can make a real activation energy far lower, and a repulsive centre's field adds to it. Marcus's is (released − λ)²/4λ, for the mean relaxation energy λ, where the two are within twofold. A capture is inverted if it releases more than the final charge's relaxation energy. Light's energies are vertical ones, between the level and that band's edge. They're given where they lie in the gap and both charges keep the carrier on the defect, and don't show that it glows. A width is at half height, for a Gaussian. It takes one vibration along the line for all those in the cell, and so is narrower than they would give wherever soft and stiff ones both take part. A cross-section is for direct capture by many phonons alone, into one final structure, and is the coefficient over √(3kT/m), with the density-of-states mass. It leaves out capture through excited or hydrogen-like states, other vibrations, Auger capture and light, so a real one can be far larger. The carrier is taken to be in its band, though many oxides trap holes by themselves. A host's atom between the sites, with an empty site beside it, has sometimes just swung aside by about 1 Å, with its bonds whole. A small v is a vacancy.", "notes_with_values_in_HSE06_unless_they_name_another_method": ["Some of these results are doubtful; see the notes after them."], "band_gap_eV": {"HSE06": 3.21, "DD-r²SCAN": 3.69, "HISS": 4.06, "r²SCAN": 2.36}, "level_above_valence_band_eV": {"HSE06": 0.27, "DD-r²SCAN": 0.56, "HISS": 0.65, "r²SCAN": -0.09}, "distance_between_the_minima_u½Å": {"HSE06": 2.26, "DD-r²SCAN": 2.3, "HISS": 2.31, "r²SCAN": 2.19}, "longest_move_of_an_atom_Å": {"HSE06": 0.16, "DD-r²SCAN": 0.15, "HISS": 0.14, "r²SCAN": 0.16}, "part_of_each_relaxation_energy_from_ions_beyond_the_cell_eV": 0.14, "states": [{"charge": 1, "net_spin_μB": 2, "structure_in_HSE06": "One Sr lies on a 4-fold site of Ga, with 5 N at 2.30 to 3.00 Å.", "relaxation_is_a_rough_one_from_an_extended_curve_in": "HSE06 and r²SCAN", "relaxation_energy_eV": {"HSE06": 0.54, "DD-r²SCAN": 0.59, "HISS": 0.71, "r²SCAN": 0.25}, "phonon_energy_meV": {"HSE06": 27, "DD-r²SCAN": 28, "HISS": 30, "r²SCAN": 15}, "Huang_Rhys_factor": {"HSE06": 16.0, "DD-r²SCAN": 18.0, "HISS": 21.0, "r²SCAN": 9.0}}, {"charge": 0, "net_spin_μB": 1, "structure_in_HSE06": "One Sr lies on a 4-fold site of Ga, with 5 N at 2.31 to 3.05 Å.", "relaxation_energy_eV": {"HSE06": 0.58, "DD-r²SCAN": 0.66, "HISS": 0.75, "r²SCAN": 0.3}, "phonon_energy_meV": {"HSE06": 29, "DD-r²SCAN": 30, "HISS": 32, "r²SCAN": 21}, "Huang_Rhys_factor": {"HSE06": 17.0, "DD-r²SCAN": 19.0, "HISS": 21.0, "r²SCAN": 9.3}}], "electron_capture": {"reaction": "Sr_Ga(+1) + e⁻ → Sr_Ga(0)", "centre": "attractive", "energy_released_eV": {"HSE06": 2.95, "DD-r²SCAN": 3.13, "HISS": 3.41, "r²SCAN": 2.46}, "barrier_rests_on_an_extended_curve_in": "HSE06, DD-r²SCAN, HISS and r²SCAN", "barrier_on_the_curves_eV": {"HSE06": "2.2 to over 2.5, by where the extension begins", "r²SCAN": "over 2.5"}, "Marcus's_barrier_eV": {"HSE06": "over 2.5", "DD-r²SCAN": "over 2.5", "HISS": 2.47, "r²SCAN": "over 2.5"}, "emitted_light_eV": {"HSE06": 2.37, "DD-r²SCAN": 2.47, "HISS": 2.66, "r²SCAN": 2.15}, "its_width_at_0_K_eV": {"DD-r²SCAN": 0.38, "HISS": 0.41}, "doubts_on_the_cross_section": "The coupling along the line is very weak, as it is where symmetry forbids it, so other vibrations, or a band just past the edge, may carry the capture. The coupling was taken at a minimum beyond the stretch over which the curves follow one orbital, so it may be another orbital's. An attractive centre often captures much faster through its hydrogen-like states.", "direct_multiphonon_cross_section_at_300_K_cm²": {"DD-r²SCAN": "under 1e-24", "HISS": "under 1e-24", "r²SCAN": "under 1e-24"}, "in_HSE06": {"coupling_eV_per_u½Å": 0.0002, "coupling_taken_at": "Sr_Ga(+1)", "Sommerfeld_factor_at_300_K": 7.4}}, "hole_capture": {"reaction": "Sr_Ga(0) + h⁺ → Sr_Ga(+1)", "centre": "neutral", "energy_released_eV": {"HSE06": 0.27, "DD-r²SCAN": 0.56, "HISS": 0.65, "r²SCAN": -0.09}, "barrier_rests_on_an_extended_curve_in": "DD-r²SCAN", "barrier_on_the_curves_eV": {"HSE06": 0.04, "DD-r²SCAN": 0.0, "HISS": 0.0}, "Marcus's_barrier_eV": {"HSE06": 0.04, "DD-r²SCAN": 0.0, "HISS": 0.0, "r²SCAN": 0.12}, "absorbed_light_that_frees_the_carrier_eV": {"HSE06": 0.84, "DD-r²SCAN": 1.22, "HISS": 1.39, "r²SCAN": 0.21}, "doubts_on_the_cross_section": "The coupling was taken at a minimum beyond the stretch over which the curves follow one orbital, so it may be another orbital's.", "direct_multiphonon_cross_section_at_300_K_cm²": {"HSE06": 1.6e-15, "DD-r²SCAN": 7.1e-15, "HISS": 6.6e-15, "r²SCAN": 2.9e-17}, "its_range_among_the_hybrids_in_decades": 0.6, "in_HSE06": {"coupling_eV_per_u½Å": 0.02, "coupling_taken_at": "Sr_Ga(+1)", "Sommerfeld_factor_at_300_K": 1.0, "coefficient_at_300_K_cm³_per_s": 1.6e-08, "cross_section_cm²": {"150 K": 1.7e-15, "450 K": 1.5e-15}, "its_activation_energy_near_300_K_eV": 0.0}}, "agreement_between_methods": {"the_level_lies": {"in the gap's lower half": "HSE06, DD-r²SCAN and HISS", "outside the gap": "r²SCAN"}, "the_lower_barrier_on_the_curves_is": {"the hole's": "DD-r²SCAN, HISS and r²SCAN"}, "the_electron's_capture_is": {"inverted": "HSE06, DD-r²SCAN, HISS and r²SCAN"}, "the_hole's_capture_is": {"not inverted": "HSE06, DD-r²SCAN, HISS and r²SCAN"}, "range_of_λ_among_the_hybrids_as_percent_of_its_mean": 27}, "atoms_in_HSE06": {"orbital_that_takes_the_carrier": "By Löwdin's projections at x = 0.5 and one k-point, which can make like atoms differ, it has 61% on N3 (mostly p), 6% on N7 (mostly p) and 5% on Sr1 (mostly d), and 6% on the half of the atoms that is furthest from the defect.", "bonds_and_near_distances_that_change_most_Å_from_+1_to_0": ["N3–Ga1 1.986 → 1.892", "Ga3–N3 1.960 → 1.881", "N3–Ga2 1.961 → 1.886", "N5–Sr1 2.999 → 3.052", "N5–Ga1 1.955 → 1.996", "Ga2–N6 1.939 → 1.974"], "columns": "atom | place at x = 0, in Å from the defect's middle | move to x = 1, in Å | moments at x = 0 and 1, in μB | Bader charges likewise", "nearest_atoms": ["Sr1 | 0.00 0.00 0.00 | -0.12 -0.04 0.04 | 0.14 0.07 | 1.48 1.46", "N1 | 0.00 -2.23 -0.58 | 0.01 -0.04 -0.02 | 0.02 0.01 | -1.73 -1.73", "N2 | 0.00 -0.12 2.33 | 0.00 0.00 0.05 | 0.01 0.01 | -1.74 -1.74", "N3 | 2.00 1.03 -0.65 | -0.12 -0.08 0.05 | 0.68 0.01 | -1.30 -1.73", "N4 | -2.00 1.03 -0.65 | -0.04 0.03 -0.02 | 0.69 0.68 | -1.30 -1.30", "N5 | 0.00 -0.11 -3.00 | -0.01 0.00 -0.01 | 0.02 0.01 | -1.68 -1.69", "Ga1 | 1.66 0.84 -2.59 | 0.01 0.00 0.12 | 0.02 0.00 | 1.68 1.68", "Ga2 | 1.66 2.77 0.18 | 0.01 -0.10 -0.04 | 0.02 0.00 | 1.67 1.68", "Ga3 | 3.32 -0.16 0.18 | -0.07 0.06 -0.04 | 0.02 0.00 | 1.68 1.69", "N6 | 0.00 3.53 -0.50 | 0.01 0.01 0.00 | 0.00 0.00 | -1.69 -1.69", "N7 | 4.83 0.81 -0.51 | 0.02 -0.01 0.01 | 0.06 0.00 | -1.66 -1.69"]}, "curves_in_HSE06": {"columns": "x | Q in u½Å | the cell's energy in eV above its own minimum, of Sr_Ga(+1) | of Sr_Ga(0). Brackets mark a point that the curve leaves out, as one charge's electrons are changing their state there or before it, and a dash one that wasn't obtained.", "points": ["-2.51 | -5.69 | 2.562 | –", "-1.81 | -4.10 | 1.387 | –", "-1.17 | -2.66 | 0.594 | –", "-0.57 | -1.29 | 0.142 | (0.656)", "0.00 | 0.00 | 0.000 | (0.432)", "0.25 | 0.57 | 0.027 | 0.266", "0.50 | 1.13 | 0.106 | 0.122", "0.75 | 1.70 | 0.228 | 0.031", "1.00 | 2.26 | (0.358) | 0.000", "1.53 | 3.47 | (0.530) | 0.148", "2.07 | 4.68 | – | 0.607", "2.61 | 5.90 | – | 1.404", "3.18 | 7.19 | – | 2.601"]}, "host_crystal": {"primitive_cell_Å": ["3.1839 0.0000 0.0000", "-1.5920 2.7574 0.0000", "0.0000 0.0000 5.1846"], "supercell_matrix": [[3, -1, 1], [-2, -3, 2], [1, -2, -2]], "nearest_image_Å": 12.6, "means_over_directions_in_r²SCAN": {"optical_permittivity": 5.43, "static_permittivity": 9.95, "mean_longitudinal_optical_phonon_meV": 91}, "masses_of_one_band_and_valley_in_HSE06": {"electron": {"density_of_states": 0.2, "harmonic_mean": 0.2}, "hole": {"density_of_states": 1.4, "harmonic_mean": 0.51}}}, "notes_on_the_results": {"notes_with_values_in_HSE06_unless_they_name_another_method": ["In HSE06 the range of the electron's barrier includes an extension from a point at which two orbitals seem to mix, which tends to be too high.", "In HSE06, DD-r²SCAN and r²SCAN the carrier changes its orbital on the defect between the minima. The curves keep to one orbital, so barriers beyond that change are less sure.", "In r²SCAN the level lies outside the gap, so one of the two charges would give up its carrier to a band."]}, "run_times": ["HSE06 relaxation and search for lower electronic states in our DFT code, 3 runs (156 atoms): 27 to 30 s each on one H200.", "HSE06 in our DFT code: both charges' relaxations, the points of both curves, and the searches for lower electronic states (156 atoms): 174 s on one H200.", "HSE06 relaxation of the perfect supercell, and band edges in the primitive cell, in our DFT code (156 atoms): 19 s on one H200.", "HSE06 electron–phonon couplings with the band edges in our DFT code (156 atoms): 134 s on one H200.", "DD-r²SCAN in our DFT code: both charges' relaxations, the points of both curves, and the searches for lower electronic states (156 atoms): 276 s on one H200.", "DD-r²SCAN relaxation of the perfect supercell, and band edges in the primitive cell, in our DFT code (156 atoms): 17 s on one H200.", "HISS in our DFT code: both charges' relaxations, the points of both curves, and the searches for lower electronic states (156 atoms): 213 s on one H200.", "HISS relaxation of the perfect supercell, and band edges in the primitive cell, in our DFT code (156 atoms): 28 s on one H200.", "r²SCAN in our DFT code: both charges' relaxations, the points of both curves, and the searches for lower electronic states (156 atoms): 995 s on 32 vCPUs (AMD EPYC).", "r²SCAN relaxation of the perfect supercell, and band edges in the primitive cell, in our DFT code (156 atoms): 12 s on one H200."]}